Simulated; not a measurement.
{"formula": "Rb3Au3Sb2", "space_group": "R-3m", "property": "orbital make-up of the electronic states", "method": {"name": "r²SCAN+rVV10, with Löwdin's projections of the states", "program": "our DFT code", "known_error": "In our tests on 61 crystals, our DFT code and VASP agreed within 0.05 eV on a centre and 1 point on a share nine times in ten, but another choice of orbitals often changes a share by 10 to 60% of itself, and typically moves a centre by 0.1 eV, or by 0.3 for an early metal's d and 0.7 for a metal's p."}, "notes": ["Our DFT code projects the states on free atoms' orbitals, made orthogonal by Löwdin's method, and our own script averages over energy, so counts and shares are approximate.", "A shell's centre is the mean energy of the middle 80% of its filled states, over all its element's atoms, and its marks are the means around their 10% and 90% points. Its count includes its share of the bonds, so a formally empty shell has one too.", "Energies are from the valence-band top, and states are counted down to −12 eV, or −17 for Rb 4p, Sb 5s and Sb 5p. A shell may have gaps between its marks, so its centre is a mean and needn't be a level. Weight in a distant band can pull a mark far out, and the centre too.", "The shares of the highest filled and the lowest empty state are means over any states that are degenerate with them. Those within 0.3 eV can differ, since a flatter band nearby can outweigh that state.", "These states are calculated without spin–orbit coupling, which would split Au 5d, Rb 4p and Sb 5p.", "The remaining notes are on the crystal's structure and ground state.", "The gap in r²SCAN+rVV10 is typically 20 to 30% too narrow, by our tests."], "caution": "Some of these results are doubtful; see the notes after them.", "values": {"filled_shells": {"Rb 4p": {"electrons_per_atom": 6.0, "centre_eV": -11.8, "lower_mark_eV": -12.1, "upper_mark_eV": -11.5}, "Au 5d": {"electrons_per_atom": 9.8, "centre_eV": -3.51, "lower_mark_eV": -4.6, "upper_mark_eV": -2.4}, "Sb 5s": {"electrons_per_atom": 1.7, "centre_eV": -8.56, "lower_mark_eV": -9.8, "upper_mark_eV": -3.8}, "Sb 5p": {"electrons_per_atom": 4.2, "centre_eV": -1.69, "lower_mark_eV": -4.6, "upper_mark_eV": -0.3}}, "shares_within_0.3_eV_of_the_valence_band_top_percent": {"Sb 5p": 78, "Au 5d": 14, "the rest": 8}, "shares_within_0.3_eV_of_the_conduction_band_bottom_percent": {"Sb 5p": 8, "Sb 5s": 3, "Au 5d": 1, "the rest": 88}, "shares_of_the_highest_filled_state_percent": {"Sb 5p": 83, "Au 5d": 12, "the rest": 5}, "shares_of_the_lowest_empty_state_percent": {"Sb 5p": 14, "Sb 5s": 5, "the rest": 82}}, "structure": {"cell": {"a": 6.406, "c": 21.78}, "sites": [["Rb", "3a", 0, 0, 0], ["Rb", "6c", 0, 0, 0.4198], ["Au", "9d", 0.5, 0, 0.5], ["Sb", "6c", 0, 0, 0.255]], "relaxed_in": "r²SCAN+rVV10", "starting_structure": "a measured one from the Crystallography Open Database"}, "ground_state": {"method": "r²SCAN+rVV10", "program": "our DFT code", "energy_above_hull_meV_per_atom": 0, "magnetic_order": "none"}, "notes_on_the_results": {"notes": ["The highest energy at which Rb 4p holds most of the states is −11.38 eV, and the next band begins 1.35 eV above that.", "The rest of the states lies in shells that aren't named, such as most elements' outer s, or in no orbital, as between the atoms. At the conduction-band bottom it is so large that the named shells are a poor description. Most metals' empty p shells aren't projected on, so their neighbours' counts and shares take in part of that weight."]}, "run_times": {"this_property": ["Our DFT code, r²SCAN+rVV10 single point with density of states (8 atoms, 5×5×5 k-mesh, 11×11×11 k-mesh for the density of states): 14 s on 16 vCPUs (AMD EPYC)."]}}